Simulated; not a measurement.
{"material": "amorphous SiO₂/largely crystalline HfO₂ with an oxide layer of 75% B and 25% Lu", "family": "dipole layers between amorphous silica and largely crystalline hafnia", "design": {"dopant": "Lu", "codopant": "B", "share": 75}, "added_cations_1e14_per_cm2": {"B": 5.44, "Lu": 1.81}, "method": "Learned potentials made this structure. NEP89 quenched the two films, and PET-MAD relaxed them, and then, with every mass set to 25 u, melted the middle of the stack at 5000 K, held it at 3200 K for 4.5 ps, cooled it to 1400 K in 9 ps and then to 100 K, and relaxed it. r²SCAN at 500 eV (PAW, Γ point, dipole correction) then relaxed it for up to 12 steps, towards 0.12 eV/Å. Atoms tagged 0 stayed where the potentials put them, and those tagged 2 moved as one body. The undoped stacks' and crystalline oxides' values were calculated beforehand in the DFT code, with the same PAW files. A threshold shift is the vacuum step of a blank, which is the same stack with a layer of HfO₂, less this stack's.", "check_against_measurements": "This method missed its check: for six elements, differences between mean shifts were 0.32 V off, where 0.25 was allowed and predicting no change gives 0.44. That supports a large change's direction, and not its size. The other quantities are unchecked. No measured shift was compared for B. No measured shift was compared for Lu.", "limits": "There is no silicon channel, gate metal or fixed charge, and the layer was put at the interface by hand. The potentials have no explicit long-range electrostatics. PET-MAD's energies favour large dipoles more than r²SCAN's do, so it probably exaggerates differences between layers. The slab's free faces can set its gap. The melt's height is fixed by an assumed volume for each oxide, which the added thickness mostly repeats.", "note": "This is one small glass. Its step scatters from glass to glass by 0.6 to 1.2 V, depending on the layer, so only the mean of many is a prediction. A state's shares are as the DFT code divides it among the atoms, and another division would give other shares.", "zero_of_the_shifts": "The blank only adds HfO₂ to HfO₂, which should shift nothing, yet its vacuum step lies 0.26 ± 0.05 V from that of the stack with no layer, for an unknown cause. So the zero of these shifts is unsure by about that much, and those from the blank were mostly more negative than the measured ones. This layer's mean shift is negative from the blank and positive from the stack with no layer, so the calculation doesn't show which way it moves a threshold.", "threshold_shift_of_all_cells_V": {"mean": -0.133, "standard_error": 0.079, "cells": 128, "mean_from_the_stack_with_no_layer": 0.132}, "r2SCAN": {"vacuum_step_hafnia_less_silica_eV": -1.409, "slab_gap_eV": 4.34, "highest_filled_state_shares": {"Si": 0.0, "O": 0.95, "Hf": 0.05, "B": 0.0, "Lu": 0.0}, "lowest_empty_state_shares": {"Si": 0.0, "O": 0.37, "Hf": 0.62, "B": 0.01, "Lu": 0.0}, "threshold_shift_V": 0.557, "largest_force_left_eV_per_angstrom": 0.122, "dopants": {"B": {"effective_coordination_number": 2.93, "oxygen_bond_angstrom": 1.38, "share_of_its_oxygens_on_Si": 0.12, "share_of_its_oxygens_on_Hf": 0.88}, "Lu": {"effective_coordination_number": 5.74, "oxygen_bond_angstrom": 2.211, "share_of_its_oxygens_on_Si": 0.64, "share_of_its_oxygens_on_Hf": 0.45}}, "Si_O_Si_bridges": 42, "oxygens_on_one_Si": 12, "O_O_bonds": 0}, "structure_from_the_learned_potentials": {"cell_angstrom": [10.5, 10.5, 29.0], "elements": "Si O Si O O O O O O Si O O O O Si Si O Si O Si O O O O Si O Si Si O O Si O O Si Si Si O O O Si O Si O O O Si Si Si Si O O O O O O O O O O O Si Si O O Si O O Si O O O O O O O Hf Hf O O Hf O O O Hf O O Hf O Hf O O Hf O Hf O O Hf Hf O O Hf O O Hf O O O O Hf Hf Hf O O O O O Hf O Hf O O O O O O O O Hf Hf O O O Hf Hf Hf O O O O O O Hf Hf O O B Lu O O B O O B B B O O O O O Lu O B O", "tags": "00010100001101010001111001111001111101100101001000011001000111011110001111212111112121212121211111221211212122221112212222211211122122121222122211111111111111111111", "positions_angstrom": [[9.522, 5.212, 6.554], [1.116, 10.161, 7.764], [8.882, 2.516, 6.547], [1.262, 9.913, 12.339], [2.77, 6.05, 5.721], [6.109, 2.134, 15.049], [8.828, 3.955, 5.77], [6.67, 3.954, 9.12], [2.35, 8.626, 5.839], [1.227, 9.735, 6.175], [8.001, 4.209, 16.642], [6.186, 4.909, 13.659], [7.623, 1.512, 6.28], [4.535, 8.327, 10.2], [9.323, 7.994, 6.494], [3.421, 4.566, 9.309], [2.025, 3.406, 5.459], [4.542, 7.228, 9.004], [2.175, 1.933, 7.51], [10.011, 0.873, 15.771], [8.468, 1.162, 15.467], [0.146, 1.253, 9.277], [10.412, 10.187, 14.672], [5.944, 7.46, 8.186], [6.15, 8.318, 6.806], [3.279, 2.761, 15.069], [6.677, 6.415, 13.267], [10.061, 7.88, 9.602], [2.787, 0.643, 9.72], [8.635, 5.38, 7.921], [1.447, 2.0, 6.052], [8.459, 1.053, 10.624], [6.032, 1.919, 10.966], [7.112, 0.792, 11.453], [9.018, 5.727, 11.338], [1.392, 6.073, 11.18], [1.71, 0.561, 5.332], [4.206, 3.202, 9.673], [6.585, 9.763, 11.254], [3.375, 7.465, 6.29], [9.518, 6.581, 5.711], [7.148, 0.963, 14.552], [7.717, 8.217, 6.386], [4.488, 5.747, 9.575], [3.365, 7.484, 7.915], [2.111, 4.739, 6.435], [1.277, 9.615, 13.868], [8.258, 4.146, 8.897], [6.875, 0.624, 7.446], [3.033, 4.495, 7.731], [9.944, 7.774, 8.0], [7.496, 1.117, 12.999], [0.994, 7.278, 10.148], [5.924, 9.937, 6.898], [8.842, 2.826, 8.145], [9.83, 9.408, 9.996], [4.935, 7.755, 5.834], [0.576, 4.932, 6.934], [10.242, 9.147, 5.805], [0.936, 7.974, 14.269], [9.293, 0.329, 9.443], [5.735, 2.673, 9.545], [5.98, 1.523, 8.438], [8.917, 7.01, 10.356], [5.396, 8.656, 11.568], [8.729, 4.411, 10.426], [8.184, 6.057, 12.683], [1.67, 0.915, 8.662], [10.326, 1.927, 6.175], [8.086, 10.448, 8.291], [2.205, 4.933, 10.344], [4.373, 9.374, 12.551], [9.717, 2.411, 18.861], [5.816, 9.071, 19.588], [1.418, 4.608, 23.664], [10.003, 10.047, 19.2], [8.423, 6.053, 22.134], [8.444, 0.49, 20.03], [3.649, 1.061, 17.376], [10.251, 6.895, 19.395], [6.25, 10.143, 14.779], [1.096, 1.091, 19.761], [6.666, 2.217, 21.658], [8.412, 4.036, 18.518], [1.411, 2.165, 23.601], [3.196, 6.984, 17.938], [3.166, 3.46, 23.24], [4.892, 4.715, 16.346], [6.668, 3.467, 23.244], [1.561, 6.292, 20.037], [4.921, 9.859, 23.66], [3.25, 1.743, 19.284], [10.164, 7.46, 21.643], [2.864, 7.904, 19.609], [6.738, 2.421, 18.65], [0.935, 8.759, 19.669], [10.245, 8.42, 16.06], [6.656, 0.324, 19.168], [6.671, 10.187, 21.847], [8.424, 9.865, 23.658], [4.606, 5.663, 18.04], [3.171, 4.931, 21.848], [1.439, 3.288, 19.222], [6.758, 7.424, 19.529], [10.167, 10.186, 21.837], [3.732, 1.625, 13.08], [3.166, 2.21, 21.652], [8.764, 8.441, 19.248], [4.921, 0.802, 22.138], [10.171, 8.714, 23.226], [1.418, 0.799, 22.126], [10.159, 2.214, 21.647], [7.037, 10.122, 17.429], [6.453, 7.263, 14.622], [8.431, 5.905, 19.83], [8.419, 2.172, 23.61], [4.921, 6.05, 22.137], [3.175, 9.798, 18.771], [3.172, 8.712, 23.231], [6.681, 7.465, 21.652], [3.174, 7.459, 21.648], [3.173, 10.183, 21.84], [4.915, 4.611, 23.668], [10.342, 4.901, 18.448], [4.863, 0.996, 20.015], [1.42, 7.417, 23.596], [1.884, 3.234, 13.289], [1.538, 3.778, 15.24], [6.436, 8.588, 16.173], [8.43, 7.421, 23.609], [6.67, 4.938, 21.855], [8.416, 8.224, 15.992], [8.418, 0.806, 22.132], [1.42, 6.045, 22.13], [6.404, 4.076, 15.403], [4.914, 2.168, 23.614], [10.21, 10.355, 17.117], [4.926, 7.418, 23.607], [8.42, 4.616, 23.665], [10.169, 4.932, 21.844], [4.871, 6.503, 19.973], [6.676, 8.715, 23.236], [10.166, 3.461, 23.236], [1.422, 9.859, 23.651], [1.852, 4.388, 17.184], [1.452, 6.697, 13.782], [3.044, 0.193, 11.672], [0.348, 2.225, 15.757], [4.426, 3.427, 18.906], [2.99, 2.572, 13.682], [0.248, 7.36, 17.527], [0.039, 5.466, 11.821], [3.769, 10.155, 17.601], [1.064, 4.29, 18.25], [5.816, 3.404, 18.878], [4.458, 9.449, 16.675], [1.253, 5.676, 14.621], [2.471, 10.111, 14.774], [2.081, 6.676, 12.557], [6.107, 7.046, 17.611], [4.228, 0.658, 15.13], [6.404, 4.647, 18.885], [0.434, 2.315, 19.424], [5.979, 7.221, 12.045]]}, "structure_after_r2SCAN": {"cell_angstrom": [10.5, 10.5, 29.0], "elements": "Si O Si O O O O O O Si O O O O Si Si O Si O Si O O O O Si O Si Si O O Si O O Si Si Si O O O Si O Si O O O Si Si Si Si O O O O O O O O O O O Si Si O O Si O O Si O O O O O O O Hf Hf O O Hf O O O Hf O O Hf O Hf O O Hf O Hf O O Hf Hf O O Hf O O Hf O O O O Hf Hf Hf O O O O O Hf O Hf O O O O O O O O Hf Hf O O O Hf Hf Hf O O O O O O Hf Hf O O B Lu O O B O O B B B O O O O O Lu O B O", "tags": "00010100001101010001111001111001111101100101001000011001000111011110001111212111112121212121211111221211212122221112212222211211122122121222122211111111111111111111", "positions_angstrom": [[9.522, 5.212, 6.554], [1.116, 10.161, 7.764], [8.882, 2.516, 6.547], [1.162, 9.378, 12.168], [2.77, 6.05, 5.721], [6.035, 1.754, 14.868], [8.828, 3.955, 5.77], [6.67, 3.954, 9.12], [2.35, 8.626, 5.839], [1.227, 9.735, 6.175], [7.886, 3.787, 16.266], [6.156, 4.551, 13.227], [7.623, 1.512, 6.28], [4.469, 8.34, 10.239], [9.323, 7.994, 6.494], [3.434, 4.532, 9.293], [2.025, 3.406, 5.459], [4.542, 7.228, 9.004], [2.175, 1.933, 7.51], [9.993, 0.432, 15.662], [8.454, 0.83, 15.44], [0.153, 1.259, 9.263], [10.277, 9.779, 14.474], [5.944, 7.46, 8.186], [6.15, 8.318, 6.806], [3.223, 2.219, 14.709], [6.609, 6.102, 13.028], [10.096, 7.862, 9.599], [2.8, 0.61, 9.69], [8.635, 5.38, 7.921], [1.447, 2.0, 6.052], [8.484, 1.022, 10.599], [6.094, 1.904, 10.975], [7.142, 0.733, 11.416], [9.06, 5.68, 11.317], [1.431, 5.99, 11.121], [1.71, 0.561, 5.332], [4.235, 3.191, 9.669], [6.579, 9.711, 11.168], [3.375, 7.465, 6.29], [9.518, 6.581, 5.711], [7.159, 0.619, 14.494], [7.717, 8.217, 6.386], [4.45, 5.761, 9.599], [3.365, 7.484, 7.915], [2.111, 4.739, 6.435], [1.146, 9.172, 13.715], [8.258, 4.146, 8.897], [6.875, 0.624, 7.446], [3.033, 4.495, 7.731], [9.944, 7.774, 8.0], [7.566, 0.902, 12.964], [1.045, 7.242, 10.122], [5.924, 9.937, 6.898], [8.842, 2.826, 8.145], [9.87, 9.398, 9.97], [4.935, 7.755, 5.834], [0.576, 4.932, 6.934], [10.242, 9.147, 5.805], [0.83, 7.52, 14.114], [9.314, 0.314, 9.418], [5.757, 2.659, 9.564], [5.98, 1.523, 8.438], [8.969, 6.992, 10.373], [5.5, 8.55, 11.574], [8.779, 4.376, 10.403], [8.198, 5.919, 12.654], [1.67, 0.915, 8.662], [10.326, 1.927, 6.175], [8.086, 10.448, 8.291], [2.166, 4.832, 10.267], [4.503, 9.154, 12.67], [9.579, 1.85, 18.555], [5.682, 8.423, 19.289], [1.295, 3.906, 23.336], [9.892, 9.348, 18.969], [8.3, 5.352, 21.806], [8.347, -0.145, 19.732], [3.572, 0.512, 17.014], [10.16, 6.231, 19.084], [6.346, 9.745, 14.627], [0.947, 0.463, 19.415], [6.543, 1.516, 21.33], [8.297, 3.462, 18.134], [1.288, 1.463, 23.273], [3.087, 6.483, 17.61], [3.044, 2.759, 22.912], [4.733, 4.294, 15.916], [6.545, 2.766, 22.916], [1.478, 5.625, 19.694], [4.798, 9.157, 23.332], [3.125, 1.097, 18.924], [10.042, 6.758, 21.315], [2.794, 7.335, 19.297], [6.647, 1.827, 18.365], [0.869, 8.115, 19.445], [10.074, 7.942, 15.814], [6.537, -0.276, 18.925], [6.548, 9.486, 21.519], [8.301, 9.164, 23.33], [4.332, 4.998, 17.705], [3.048, 4.23, 21.52], [1.332, 2.655, 18.918], [6.6, 6.757, 19.182], [10.045, 9.485, 21.509], [3.4, 1.062, 12.692], [3.043, 1.509, 21.325], [8.639, 7.76, 19.016], [4.798, 0.1, 21.81], [10.048, 8.012, 22.898], [1.296, 0.097, 21.798], [10.037, 1.512, 21.319], [7.004, 9.525, 17.227], [6.188, 6.808, 14.397], [8.332, 5.202, 19.478], [8.296, 1.47, 23.282], [4.798, 5.348, 21.809], [3.043, 9.239, 18.383], [3.05, 8.011, 22.903], [6.558, 6.764, 21.324], [3.052, 6.757, 21.32], [3.05, 9.482, 21.512], [4.792, 3.909, 23.34], [10.303, 4.293, 18.035], [4.721, 0.362, 19.701], [1.298, 6.716, 23.268], [1.603, 2.716, 13.125], [1.586, 3.307, 15.072], [6.296, 8.066, 15.965], [8.308, 6.72, 23.281], [6.547, 4.236, 21.527], [8.272, 7.631, 15.707], [8.296, 0.104, 21.804], [1.297, 5.343, 21.802], [6.298, 3.726, 15.021], [4.791, 1.466, 23.286], [10.125, 9.813, 16.921], [4.803, 6.716, 23.279], [8.297, 3.914, 23.337], [10.047, 4.23, 21.516], [4.711, 5.827, 19.638], [6.553, 8.014, 22.908], [10.044, 2.76, 22.908], [1.299, 9.157, 23.323], [2.018, 3.924, 17.067], [1.518, 6.313, 13.684], [2.955, -0.533, 11.359], [0.404, 1.745, 15.704], [4.319, 2.793, 18.559], [2.733, 2.015, 13.367], [0.102, 6.882, 17.268], [0.076, 5.454, 11.808], [3.65, 9.614, 17.212], [1.063, 3.728, 18.009], [5.708, 2.81, 18.515], [4.367, 8.908, 16.304], [1.413, 5.243, 14.473], [2.322, 9.663, 14.63], [2.23, 6.432, 12.493], [5.928, 6.473, 17.298], [4.207, 0.084, 14.631], [6.256, 4.067, 18.442], [0.298, 1.696, 19.083], [6.072, 7.065, 11.818]]}, "run_times": ["melt and quench of 2 cells with the learned potential PET-MAD, 64 runs (164 atoms): 1,990 to 3,538 s each on 4 vCPUs (AMD EPYC, Intel Xeon).", "r²SCAN relaxation, 128 runs (164 atoms): 103 to 1,039 s each on 16 vCPUs (AMD EPYC, Intel Xeon).", "HSE06 single point, 4 runs (164 atoms): 439 to 869 s each on 16 vCPUs (AMD EPYC, Intel Xeon)."]}